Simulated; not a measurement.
{"formula": "Ba2LaMoO6", "space_group": "C2/m", "property": "band gap", "method": {"name": "HSE06, without phonons or spin–orbit coupling", "program": "dft", "known_error": "In our one test on a magnet of a 4d or 5d metal HSE06's gap was about 2 eV wider than the measured one, and in 44 magnetic insulators of 3d metals it missed by 0.7 eV on average."}, "notes": ["Whether the gap is direct is judged in the zone of the magnetic cell, which is twice as large as the crystal's primitive cell and folds its bands.", "An atomic sphere holds only a third to three quarters of a 4d or 5d ion's spin.", "The remaining notes are on the crystal's structure and ground state.", "The gap in r²SCAN+U may be too narrow, but a U on Mo or W can also open a gap in a crystal that is really a metal.", "r²SCAN+U can choose the wrong magnetic order, or give one to a crystal that really has none.", "A U can give moments to a compound with one d electron that really has none, as it does the metal SrVO₃, and VO₂, whose ions really pair."], "caution": "Some of these results are doubtful; see the notes after them.", "structure": {"cell": {"a": 10.439, "b": 6.105, "c": 6.167, "beta": 125.55}, "sites": [["Ba", "4i", 0.2472, 0, 0.7378], ["La", "2a", 0, 0, 0], ["Mo", "2d", 0, 0.5, 0.5], ["O", "4i", 0.2807, 0, 0.213], ["O", "8j", 0.0383, 0.2667, 0.3104]], "relaxed_in": "r²SCAN+U (U = 2.7 eV on Mo)", "starting_structure": "a guess, made by putting other elements into another crystal's structure, and relaxing or resizing it with learned potentials"}, "values": {"band_gap_eV": 1.39, "gap_type": "indirect", "least_direct_gap_eV": 1.44, "sizes_of_the_largest_moments_within_atomic_spheres_μB": {"Mo": 0.5}}, "ground_state": {"method": "r²SCAN+U", "program": "dft", "energy_above_hull_meV_per_atom": 16, "band_gap_eV": 1.08, "magnetic_order": "antiferromagnetic"}, "notes_on_the_results": {"notes": ["HSE06 can hold up moments and open a false gap in a compound of a 4d or 5d metal that is really a metal, as many ruthenates and molybdates are.", "The remaining notes are on the crystal's structure and ground state.", "The crystal's relaxation began in space group P-1 with 10 atoms in the primitive cell, and ended within 0.03 Å of the higher symmetry of space group C2/m."]}, "run_times": {"this_property": ["HSE06 single point with band energies, 2 runs (20 atoms, 24 k-points, bands at 7 k-points, spin-polarised): 48 to 62 s each on 16 vCPUs (AMD EPYC).", "PBEsol+U single point, 2 runs (20 atoms, 8 k-points, spin-polarised): 9 to 10 s each on 4 vCPUs (AMD EPYC).", "PBEsol+U search for the lowest filling of the orbitals (20 atoms, 8 k-points, spin-polarised, light settings): 79 s on 4 vCPUs (AMD EPYC).", "Together these used 36 vCPU-minutes."]}}